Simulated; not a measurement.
{"formula": "Sr2MnZrO6", "space_group": "Fm-3m", "property": "surface energy and band edges", "of": {"face": "(1 0 0)", "terminations": ["MnZrO4, with O at 1.90 Å beneath it as cut", "O, with 2 Sr at 0.08 Å beneath it as cut"]}, "method": {"name": "r²SCAN+U (U = 1.7 eV on Mn) on a slab, with HSE06 for the band edges that are marked so", "program": "dft", "known_error": "We haven't tested such a face's values against measurement."}, "notes": ["The slab was started in the crystal's magnetic order, and no other was tried at the face.", "The moments are sizes, for each element's outermost atoms, however deep those lie. Each is within a sphere whose radius is about 0.4 of its atom's shortest bond, so a change in that bond at the face changes the value by that alone.", "The cut breaks 25.5 Sr–O (2.80 Å), 3.2 Mn–O (1.90 Å) and 3.2 Zr–O (2.06 Å) bonds per nm², for the two new faces together.", "The slab's two sides differ, so its energy and stress are their means, and any pair of numbers is in the order of the terminations.", "With a U, the d or f electrons at a face may have several states, and no other was sought.", "The slab is bare and stoichiometric. A learned potential (PET-OMat) chose its cut and starting positions, from which r²SCAN+U relaxed it, with its middle held. A reconstruction may have been missed.", "The remaining notes are on the crystal's structure and ground state.", "In our tests on oxides, the gap in r²SCAN with a U missed measured ones by 0.5 eV on average, and was about as often too wide as too narrow.", "r²SCAN+U can choose the wrong magnetic order, or give one to a crystal that really has none."], "caution": "The crystal's structure or ground state is in some doubt; see the notes after the results.", "structure": {"cell": {"a": 7.918}, "sites": [["Sr", "8c", 0.25, 0.25, 0.25], ["Mn", "4a", 0, 0, 0], ["Zr", "4b", 0.5, 0.5, 0.5], ["O", "24e", 0.2394, 0, 0]], "relaxed_in": "r²SCAN+U (U = 1.7 eV on Mn)", "starting_structure": "a calculated one from the Materials Project", "slab": {"atoms": 60, "thickness_A": 23.8, "surface_cell": {"a": 5.6, "b": 5.6, "gamma": 90.0}}}, "values": {"mean_surface_energy_J_per_m2": 1.29, "ionisation_energy_eV": null, "electron_affinity_eV": null, "mean_tensile_surface_stress_averaged_over_directions_N_per_m": 2.0, "outer_atoms_move_out_from_slab_middle_A": [{"Mn": -0.15, "Zr": -0.05, "O": -0.07}, {"O": 0.01}], "moment_within_spheres_of_topmost_atoms_μB": [{"Mn": 2.45}, {"Mn": 2.56}], "their_moment_within_spheres_in_the_crystal_μB": [{"Mn": 2.56}, {"Mn": 2.56}]}, "ground_state": {"method": "r²SCAN+U", "program": "dft", "energy_above_hull_meV_per_atom": 0, "magnetic_order": "antiferromagnetic"}, "notes_on_the_results": {"notes": ["Once relaxed, the slab seems to have an electric field inside, which tilts its levels from one face to the other. So its levels are unreliable, and aren't given as values.", "The remaining notes are on the crystal's structure and ground state.", "In rougher runs, whose k-points may differ, another magnetic order lies only 0.7 meV per Mn above the one that is given, and has a gap in r²SCAN+U that is about 0.5 eV wider."]}, "run_times": {"this_property": ["The learned potential PET-OMat, first guess at the structure, which DFT may not use (20 atoms): 11 s on 4 vCPUs (AMD EPYC).", "The learned potential PET-OMat, screening and relaxations of candidate slabs, 5 runs: from 7 s (at most 96 atoms) to 6.4 min (at most 200 atoms, 1 face) on 16 vCPUs (AMD EPYC), summing to 20 min.", "r²SCAN+U single point, 13 runs (spin-polarised): from 15 s (40 atoms, 9 k-points, cell with vacuum) to 14 min (160 atoms, 6 k-points, cell with vacuum) on 16 vCPUs, summing to 40 min.", "r²SCAN+U single point, 4 runs (spin-polarised): from 51 s (40 atoms, 9 k-points, cell with vacuum) to 2.5 min (40 atoms, 16 k-points, cell with vacuum) on 4 vCPUs, summing to 5.4 min.", "r²SCAN+U single point (100 atoms, 6 k-points, spin-polarised, cell with vacuum): 7 s on one H100 GPU.", "r²SCAN+U relaxation in a fixed cell (40 atoms, 9 k-points, spin-polarised, cell with vacuum, 5 steps): 1.9 min on 4 vCPUs (Intel Xeon Platinum 8488C).", "r²SCAN+U relaxation in a fixed cell, 6 runs (spin-polarised, cell with vacuum): from 24 s (60 atoms, 9 k-points, 6 steps) to 13 min (160 atoms, 4 k-points, 9 steps) on 16 vCPUs, summing to 25 min.", "r²SCAN+U relaxation in a fixed cell (100 atoms, 4 k-points, spin-polarised, cell with vacuum, 7 steps): 9 s on one H100 GPU.", "r²SCAN+U single point with band energies, 4 runs (spin-polarised, cell with vacuum): from 68 s (60 atoms, 16 k-points, bands at 17 k-points) to 18 min (160 atoms, 6 k-points, bands at 14 k-points) on 16 vCPUs, summing to 34 min.", "r²SCAN+U single point with band energies (20 atoms, 32 k-points, bands at 1 k-point, spin-polarised): 21 s on 4 vCPUs (Intel Xeon).", "HSE06 single point, 5 runs (spin-polarised): from 27 s (20 atoms, 32 k-points) to 14 min (100 atoms, 4 k-points, cell with vacuum) on 16 vCPUs, summing to 35 min.", "Together these used 42 vCPU-hours and 16 s of an H100.", "These runs were for 4 cuts of its faces together."]}}